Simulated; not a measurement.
{"property": "migration barrier of a dopant or an impurity", "host": "MoS2", "host_structure": "bulk 2H", "guest": "N", "defect": "interstitial N", "charge": -1, "unpaired_electrons": 0, "choice_of_charge": "A rough first look in r²SCAN tried the charges +3, +1, 0 and −1, and set aside +3, for which it had no lowest form that held its carriers. This one was taken as the lowest of the rest over part of the gap. It needn't be the stable one at a given Fermi level.", "definition": "The highest point of the lowest path that was found on which the guest can travel without end in at least one direction, counted from the defect's lowest form (a form is a relaxed local minimum), at a fixed charge and spin. As for diffusion in equilibrium, the path needn't pass through that form, though a guest that starts there has to get out of it first. The guest may take a host atom's site while that atom stays beside it (within 3.3 Å for the lowest form, unless the path has a lower one, and about 4.7 Å on the way, or 0.3 Å more in the larger cell). It leaves out the energy to form the defect, and any trapping at others.", "method": "Plane-wave PAW DFT in our DFT code, on the host's measured lattice (Physical Review B 65, 092105, 2002), with the supercell fixed and all atoms free, but for one far atom in each layer, whose two coordinates along the layer were fixed to keep the layers in register. Forms were relaxed from many starts and joined by climbing-image elastic bands, in r²SCAN at 420 eV, in 72 sites with one mean-value k-point. The search then went on from its low forms and hops in 192 sites with one mean-value k-point. In all it took 167 relaxations and 129 bands in r²SCAN. r²SCAN's barrier is from single points on the deciding structures, at 520 eV with 2×2×2 k-points. HSE06's adds to each of those the change from r²SCAN to HSE06 in the 72-site cell, where both relaxed the forms and the bands. HSE06 had no search of its own. The barrier has no spin polarisation. Single points at 420 eV, with the searches' k-points, then tested the lowest form and the highest saddle against r²SCAN's triplet and, if that lay under 2.5 eV above, against a start with opposite spins. Warnings about magnetism can come from those. A charged cell has a uniform background, and no correction, which would nearly cancel in a barrier. There is no zero-point, thermal, spin–orbit or added dispersion term.", "known_errors": "Against measured barriers of interstitials, r²SCAN missed 13 in covalent semiconductors, mostly silicon, by 0.11 eV on average (at worst 0.75 too low); 5 of H, Li and He in TiO₂, SnO₂ and In₂O₃ by 0.42 eV on average (at worst 1.15 too low); and 10 loosely measured ones, most in nitrides, by 0.43 eV on average (at worst 1.15 too low). HSE06 did about as well. None was of a halogen or in HfO₂, ZrO₂ or Al₂O₃, and a measured barrier can include trapping or be along a harder direction. The search can miss a lower form or path. A second one, with other random starts and twice the effort, moved 3 of 97 barriers by over 0.1 eV. VASP, on the same structures, came within 0.02 eV of 18 r²SCAN barriers of closed-shell defects in hosts with a gap, on average, and 0.11 at worst.", "migration_barrier_eV": {"r2SCAN": 2.3, "HSE06": 2.4}, "r2SCAN_barrier_is_for_travel": "within the (0 0 1) plane", "directions": {"about": "These are r²SCAN's as relaxed, and those by extent count from form A. Directions and planes are in the conventional cell, and stand for their equivalents, which together may span more dimensions than one path does. All but the lowest had a lighter search, and so are upper bounds.", "r2SCAN_barriers_by_extent_of_travel_eV": {"within the (0 0 1) plane": 2.31, "in all three dimensions": 3.13}}, "path": {"about": "Structures and energies here are r²SCAN's as relaxed, before the final single points, and energies count from form A. A letter stands for all of a form's copies by symmetry, and a hop may be taken either way. Up to five of the lowest forms are listed, with those on the path. Other atoms than those named may lie well off their sites.", "forms": {"A": {"r2SCAN_energy_eV": 0.0, "is": "N 0.6 Å from a site of S, with a displaced S atom 1.6 Å from it. Nearest to the guest are 1 S at 1.65 Å."}, "B": {"r2SCAN_energy_eV": 1.17, "is": "N between the sites. Nearest to the guest are 1 S at 1.48 Å."}, "C": {"r2SCAN_energy_eV": 1.4, "is": "N 0.8 Å from a site of S, with a displaced S atom 1.6 Å from it. Nearest to the guest are 1 S at 1.61 Å and 2 Mo at 2.06 to 2.07 Å."}, "D": {"r2SCAN_energy_eV": 1.85, "is": "N between the sites. Nearest to the guest are 1 S at 1.55 Å."}, "E": {"r2SCAN_energy_eV": 1.92, "is": "N 0.6 Å from a site of S, with a displaced S atom 2.8 Å from it. Nearest to the guest are 3 Mo at 2.01 to 2.02 Å."}}, "hops": [{"hop": 1, "between": ["B", "B"], "largest_moves": "N by 1.9 Å", "r2SCAN_energies_along_it_eV": [1.17, 1.37, 2.31, 1.37, 1.17], "is_the_highest": true}], "a_sequence_of_hops_that_repeats": [1], "at_the_highest_saddle": "Nearest to the guest are 2 S at 1.68 Å.", "r2SCAN_top_of_the_lowest_path_found_that_passes_through_A_as_relaxed_eV": 3.02}, "r2SCAN_as_relaxed_by_sites_in_the_supercell_eV": {"72": 2.25, "192": 2.31, "72, for the larger cell's form and saddle": 2.26}, "structures": {"about": "The cells are the host's measured ones. The atoms are those within 4.5 Å of the guest, in Å from it, as r²SCAN relaxed them. The saddle needn't lie beside the lowest form.", "space_group": "P6_3/mmc (194)", "conventional_cell_ang": [[3.169, 0.0, 0.0], [-1.585, 2.744, 0.0], [0.0, 0.0, 12.324]], "supercell_ang": [[12.676, 0.0, 0.0], [-6.338, 10.978, 0.0], [0.0, 0.0, 24.648]], "lowest_form": ["N 0.00 0.00 0.00", "S 0.00 0.00 -1.65", "Mo 0.00 1.79 1.10", "Mo 1.55 -0.90 1.10", "Mo -1.55 -0.90 1.10", "S 0.00 0.00 2.71", "S 3.09 -0.01 -0.53", "S 1.53 2.68 -0.53", "S -3.09 -0.01 -0.53", "S -1.56 -2.67 -0.53", "S -1.53 2.68 -0.53", "S 1.56 -2.67 -0.53", "Mo 3.16 1.82 1.00", "Mo 0.00 -3.65 1.00", "Mo -3.16 1.82 1.00", "S 3.20 0.01 2.57", "S 1.60 2.77 2.57", "S -3.20 0.01 2.57", "S -1.60 -2.78 2.57", "S -1.61 2.77 2.57", "S 1.59 -2.78 2.57", "S 0.00 1.85 -3.80", "S 1.60 -0.93 -3.80", "S -1.61 -0.93 -3.80"], "highest_saddle": ["N 0.00 0.00 0.00", "S -0.63 -0.36 -1.52", "S 0.63 0.36 1.52", "S 0.85 2.31 -1.59", "S -0.85 -2.31 1.59", "S 2.42 -0.42 -1.59", "S -2.42 0.42 1.59", "Mo 0.85 0.49 -3.17", "Mo -0.85 -0.49 3.17", "S 0.83 -3.17 -1.54", "S -0.83 3.17 1.54", "S -2.33 2.31 -1.54", "S 2.33 -2.31 1.54", "Mo -0.75 -2.24 -3.09", "Mo 0.75 2.24 3.09", "Mo -2.32 0.47 -3.09", "Mo 2.32 -0.47 3.09", "S -2.34 -3.17 -1.53", "S 2.34 3.17 1.53", "S 3.91 0.44 1.53", "S -3.91 -0.44 -1.53"]}, "warnings_in_any_run_including_those_set_aside": {"cutoff_below_recommended": "The cutoff of 420 eV is below the recommended 500 eV.", "lost_moment": "An atom or the cell lost its initial magnetic moment.", "changed_spin": "The magnetic moment of an atom or the cell changed by 0.1 Bohr magnetons between two SCF runs.", "neb_end_point": "The last end point has a residual force of 0.0582 eV/Å, so the barrier from this end point is underestimated.", "neb_electronic_states": "The barrier may be based on energies from two different electronic states."}, "run_times": ["a first look at one charge, with several r²SCAN relaxations side by side, in our DFT code (73 atoms): 283 s on 16 vCPUs (AMD EPYC).", "a stretch of the search, which is many r²SCAN relaxations and elastic bands, in our DFT code, 5 runs (73 to 193 atoms): 868 to 6,585 s each on 16 vCPUs (AMD EPYC).", "r²SCAN single point, in our DFT code, 2 runs (73 atoms): 17 to 43 s each on 16 vCPUs (AMD EPYC).", "r²SCAN single point, at the higher cutoff and on the finer mesh, in our DFT code, 2 runs (193 atoms): 254 to 263 s each on 16 vCPUs (AMD EPYC).", "relaxations in r²SCAN and then in HSE06, in our DFT code (73 atoms): 110 s on 16 vCPUs (AMD EPYC).", "elastic bands in r²SCAN and then in HSE06, with their ends' relaxations, in our DFT code (73 atoms): 389 s on 16 vCPUs (AMD EPYC).", "HSE06 single point, in our DFT code (73 atoms): 68 s on 16 vCPUs (AMD EPYC).", "r²SCAN single points that test a closed shell against spin-polarised states, in our DFT code (193 atoms): 921 s on 16 vCPUs (AMD EPYC).", "r²SCAN and HSE06 single points that test a closed shell against spin-polarised states, in our DFT code, 2 runs (73 atoms): 385 to 509 s each on 16 vCPUs (AMD EPYC)."]}